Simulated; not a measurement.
{"formula": "NiFe2O4", "space_group": "Imma", "property": "relaxed structure and ground state", "method": {"name": "r²SCAN+U (U = 2.4 eV on Ni and 2.5 eV on Fe)", "program": "dft", "in_general": "The crystal is relaxed with density functional theory in a plane-wave PAW code, using r²SCAN+U, with spin. That is r²SCAN, a meta-GGA functional, with Dudarev's U of 1.4 eV on Ti, 1 eV on V, 1 eV on Cr, 1.7 eV on Mn, 2.5 eV on Fe, 2.3 eV on Co, 2.4 eV on Ni, 2.7 eV on Mo and 3 eV on W. DFT starts from a learned potential's guess (PET-MAD or PET-OMat) where that lies near the starting structure, and from the starting structure too where the guess goes far. A few collinear magnetic orders are tried wherever a moment survives, and the relaxation keeps the starting symmetry unless such an order, or an order of the orbitals, lowers it. All this is at 0 K, for perfectly ordered crystals, without zero-point energy, spin–orbit coupling or long-range dispersion forces. Each U acts on the metal's d orbitals, made orthogonal to its neighbours' orbitals. Shinagawa et al. fitted the values to oxides' enthalpies and cathodes' voltages (2026, arXiv:2611.35542), and we refitted V's and Fe's to measured enthalpies, since theirs act on other orbitals and are too strong on these. With a U the d electrons can settle in several states. So where a magnetic ion's electrons have a choice of orbitals, or a magnet has little or no gap, the DFT code searches for the lowest state within the cell. Where its orbitals have less symmetry than the crystal, the atoms are free to follow. Bonding puts some charge into orbitals that are formally empty, most often under 0.4 of an electron for each orbital and spin, but up to about 0.75 in those that point at the anions around trivalent or tetravalent Mn or Ni. So a d shell's printed occupations add up to more than its ion's count, by about 0.3 for a divalent ion in an oxide, 1 for a trivalent one, 2 for a tetravalent one, and 2 to 4.5 where it is formally empty.", "caveats": ["The reference energies of O₂, F₂, Cl₂ and each metal with a U, and most values of U, were fitted to measured formation enthalpies, which may have included this crystal's.", "Iron's U was chosen here to suit measured enthalpies, one measured voltage and the measured band gap of Fe₂O₃.", "The real crystal is a cubic inverse spinel, with Ni and Fe mixed on the octahedral sites. This is an ordered model of it, in Imma, whose a and b axes lie at 45° to the cube's."]}, "values": {"volume_Å3_per_atom": 10.42, "density_g_per_cm3": 5.34, "formation_energy_eV_per_atom": -1.598, "band_gap_eV": 1.7, "least_direct_gap_eV": 2.35, "magnetic_order": "ferrimagnetic", "net_spin_moment_μB_per_formula_unit": 2.0, "largest_atomic_spin_moment_μB": 3.96}, "structure": {"cell": {"a": 5.931, "b": 5.904, "c": 8.333}, "sites": [["Ni", "4a", 0, 0, 0], ["Fe", "4c", 0.25, 0.25, 0.25], ["Fe", "4e", 0, 0.25, 0.6211], ["O", "8h", 0, 0.0145, 0.2481], ["O", "8i", 0.2411, 0.25, 0.0095]], "relaxed_in": "r²SCAN+U (U = 2.4 eV on Ni and 2.5 eV on Fe)", "starting_structure": "a calculated one from the Materials Project", "before_relaxation": {"space_group": "Imma", "cell": {"a": 5.878, "b": 5.881, "c": 8.26}, "sites": [["Ni", "4a", 0, 0, 0], ["Fe", "4c", 0.25, 0.25, 0.25], ["Fe", "4e", 0, 0.25, 0.6225], ["O", "8h", 0, 0.0135, 0.2477], ["O", "8i", 0.2404, 0.25, 0.0084]]}}, "notes_on_the_results": {"notes": ["Relaxed NiFe₂O₄: space group Imma, 14 atoms in the primitive cell, 10.42 Å³ per atom, 5.34 g/cm³", "Neighbours: Ni has 6 O (4 at 2.06 and 2 at 2.07 Å) [NiO₆ octahedron, angles 86 to 94°]. Fe1 has 6 O (2 at 2.01 and 4 at 2.03 Å) [FeO₆ octahedron, angles 86 to 94°]. Fe2 has 4 O (2 at 1.88 and 2 at 1.90 Å) [FeO₄ tetrahedron]. O1 has 3 Fe (1 at 1.90 and 2 at 2.03 Å) and 1 Ni at 2.07 Å. O2 has 2 Fe at 1.88 and 2.01 Å and 2 Ni at 2.06 Å. The shortest Ni–Ni distance is 2.95 Å, Ni–Fe 2.95 Å and Fe–Fe 2.97 Å.", "Formation energy: −1.598 eV per atom, from Ni's fitted energy, Fe's fitted energy and O₂'s fitted energy.", "Magnetism: ferrimagnetic, with a net moment of 2.00 μB per formula unit (μ₀M = 0.320 T). Spins are parallel out to 2.97 Å, and opposed in all of the Fe1–Fe2 pairs at 3.43 Å and in all of the Fe2–Ni pairs at 3.46 Å. The moments within atomic spheres, whose radii are about 0.4 of each atom's shortest bond and so grow with it, are Ni 1.64, Fe1 3.96, Fe2 −3.73, O1 0.10 μB.", "This is the lowest state found from 19 collinear starts. On the structure relaxed from parallel spins, rougher runs with fewer k-points give the states these energies in meV per Ni or Fe atom, by the share of pairs that are opposed: this order (none of Ni–Ni at 2.97 Å, none of Fe1–Ni at 2.97 Å, all of Fe1–Fe2 at 3.45 Å and all of Fe2–Ni at 3.51 Å), −200; all of Ni–Ni at 2.97 Å, half of Fe1–Ni at 2.97 Å, all of Fe1–Fe2 at 3.45 Å and half of Fe2–Ni at 3.51 Å, −162; none of Ni–Ni at 2.97 Å, half of Fe1–Ni at 2.97 Å, half of Fe1–Fe2 at 3.45 Å and all of Fe2–Ni at 3.51 Å, −130; Fe opposed to Ni (none of Ni–Ni at 2.97 Å, all of Fe1–Ni at 2.97 Å, none of Fe1–Fe2 at 3.45 Å and all of Fe2–Ni at 3.51 Å), −63; parallel, 0. With each relaxed and with the full k-points, this state lies 207 meV per Ni or Fe atom below parallel spins. The list leaves out further states, from −126 up.", "Occupations of the d shells' natural orbitals, out of 1 for each spin, with U = 2.5 eV on Fe and 2.4 eV on Ni: Ni, majority 1.00 × 3, 0.99 × 2 and minority 1.00, 0.99 × 2, 0.16 × 2; Fe1, majority 1.00 × 3, 0.99 × 2 and minority 0.28, 0.27, 0.09 × 2, 0.08; Fe2, majority 0.99 × 5 and minority 0.22, 0.21, 0.20, 0.13 × 2.", "Band gap (r²SCAN+U): 1.70 eV, from the top of the valence bands at Γ in the majority spin to the bottom of the conduction bands at Γ in the other. The least direct gap within one spin is 2.35 eV, at Γ."]}, "run_times": {"this_calculation": ["r²SCAN+U single point, 21 runs: from 9 s (14 atoms, 48 k-points, light settings) to 84 s (28 atoms, 24 k-points, spin-polarised, light settings) on 4 vCPUs (Intel Xeon), summing to 12 min.", "r²SCAN+U single point, 2 runs (14 atoms, 300 k-points, spin-polarised): 12 to 21 s each on 16 vCPUs (Intel Xeon).", "r²SCAN+U relaxation, 2 runs (14 atoms, 4×4×4 k-mesh, spin-polarised): 27 s (6 steps) and 57 s (5 steps) on 16 vCPUs (Intel Xeon).", "r²SCAN+U single point with band energies, 2 runs (14 atoms, 300 k-points, spin-polarised): 20 s (bands at 93 k-points) and 51 s (bands at 4 k-points) on 16 vCPUs (Intel Xeon).", "Together these used 97 vCPU-minutes."]}}